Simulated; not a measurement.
{"formula": "BaNiO3", "space_group": "P6_3/mmc", "property": "surface energy and band edges", "of": {"face": "(1 1 -2 0)", "termination": "O, with BaNiO at 1.24 Å beneath it as cut"}, "method": {"name": "r²SCAN+U (U = 2.4 eV on Ni) on a slab, with HSE06 for the band edges that are marked so", "program": "dft", "known_error": "In our tests on ten faces, ionisation energies were on average 0.4 eV off in HSE06 and 0.8 in r²SCAN, and up to 1.1 and 1.7 too low (MgO), and seven faces' affinities 0.3 and 0.4 eV off on average, and up to 0.9 and 1.2; the surface energy is untested. No slab in those tests had a U."}, "notes": ["The band edges are the crystal's own, and leave out the face's states in the gap.", "The cut breaks 34.2 Ba–O (2.83 to 3.01 Å) bonds per nm², for the two new faces together.", "With a U, the d or f electrons at a face may have several states, and no other was sought.", "The slab is bare and stoichiometric. A learned potential (PET-OMat) chose its cut and starting positions, from which r²SCAN+U relaxed it, with its middle held. A reconstruction may have been missed.", "The remaining notes are on the crystal's structure and ground state.", "In a compound of low-spin Fe, Co or Ni without moments, the gap in r²SCAN+U can be too wide as well as too narrow."], "caution": "Some of these results are doubtful; see the notes after them.", "values": {"surface_energy_J_per_m2": 1.04, "ionisation_energy_eV": 6.1, "electron_affinity_eV": 4.15, "ionisation_energy_hse06_eV": 6.99, "electron_affinity_hse06_eV": 3.75, "gap_at_face_eV": 1.29, "filled_surface_states_above_valence_top_eV": 0.66, "tensile_surface_stress_averaged_over_directions_N_per_m": -0.2, "outer_atoms_move_out_from_slab_middle_A": {"O": -0.15}}, "structure": {"cell": {"a": 5.65, "c": 4.779}, "sites": [["Ba", "2c", "1/3", "2/3", 0.25], ["Ni", "2a", 0, 0, 0], ["O", "6h", 0.8532, 0.7064, 0.25]], "relaxed_in": "r²SCAN+U (U = 2.4 eV on Ni)", "starting_structure": "a measured one from the Crystallography Open Database", "slab": {"atoms": 60, "thickness_A": 17.0, "surface_cell": {"a": 4.78, "b": 9.79, "gamma": 90.0}}}, "ground_state": {"method": "r²SCAN+U", "program": "dft", "energy_above_hull_meV_per_atom": 0, "magnetic_order": "none"}, "notes_on_the_results": {"notes": ["The band edges in HSE06 rest on its gap for the crystal, of 3.24 eV. If this gap lies between the filled and the empty d levels of Ni, HSE06 may overstate it, since in pyrite it sets such levels over 1 eV farther apart than GW does (Zhang and Jiang, 2021, Front. Chem. 9, 747972)."]}, "run_times": {"this_property": ["The learned potential PET-OMat, first guess at the structure, which DFT may not use (10 atoms): 7 s on 4 vCPUs (AMD EPYC).", "The learned potential PET-OMat, screening and relaxations of candidate slabs, 3 runs (at most 128 atoms): from 86 s (1 face) to 4.4 min (12 faces) on 16 vCPUs, summing to 8.2 min.", "r²SCAN+U relaxation in a fixed cell, 7 runs (cell with vacuum): from 13 s (50 atoms, 12 k-points, 3 steps) to 9.6 min (160 atoms, 16 k-points, 7 steps) on 16 vCPUs (AMD EPYC), summing to 18 min.", "r²SCAN+U single point, 7 runs: from 7 s (10 atoms, 135 k-points) to 1.8 min (10 atoms, 1,500 k-points) on 4 vCPUs (AMD EPYC), summing to 3.4 min.", "r²SCAN+U single point, 9 runs: from 16 s (40 atoms, 15 k-points, cell with vacuum) to 5.0 min (80 atoms, 50 k-points, cell with vacuum) on 16 vCPUs, summing to 17 min.", "r²SCAN+U single point with band energies, 3 runs (cell with vacuum): from 54 s (50 atoms, 20 k-points, bands at 28 k-points) to 7.8 min (160 atoms, 25 k-points, bands at 14 k-points) on 16 vCPUs (AMD EPYC), summing to 9.7 min.", "r²SCAN+U single point with band energies (10 atoms, 80 k-points, bands at 1 k-point): 5 s on 4 vCPUs (AMD EPYC).", "HSE06 single point with band energies (10 atoms, 80 k-points, bands at 2 k-points): 14 s on 16 vCPUs (Intel Xeon).", "HSE06 single point, 2 runs (cell with vacuum): 3.0 min (30 atoms, 9 k-points) and 9.7 min (40 atoms, 6 k-points) on 16 vCPUs (Intel Xeon).", "HSE06 single point, out of memory (100 atoms, 4 k-points, cell with vacuum): 57 s on 16 vCPUs (AMD EPYC).", "Together these used 18 vCPU-hours.", "These runs were for 4 cuts of its faces together."]}}